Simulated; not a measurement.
{"formula": "Cu2ScInO4", "space_group": "P-3m1", "property": "point defect", "of": {"defect": "Sc on In's site"}, "method": {"name": "HSE06 supercell at one k-point, with the atoms held where r²SCAN left them after a search in PBEsol, and corrected for its size", "program": "VASP 6.6.1, with our DFT code for the band gap and the permittivities, and pydefect 0.10.1 for the correction"}, "notes": ["Charges from +2 to −2 were calculated, in a supercell of 72 atoms whose images lie 9.8 Å apart. There, at one mean-value k-point, away from Γ, VASP relaxed 15 defect structures with PBEsol, and then, with r²SCAN, the best at each charge that the defect held. A relaxation stops, often at its first step in the second functional, once it is predicted to gain under 4 meV more in the first or 8 meV in the second, and that gain is counted. One that runs out of steps may have up to 50 meV left. The size correction (after Kumagai and Oba) uses a static permittivity of 7.3 to 12.2 by axis.", "VASP then ran HSE06 on one of the defect's structures and on the perfect cell, with the atoms held. Those are the states that were stable in r²SCAN or might become so, with any other spin that lay lowest in PBEsol but that neither of the two could hold, and the hybrid hasn't tested any other charge. The valence-band top is the perfect cell's highest level, moved by r²SCAN's step from its k-point to the true top, and the gap of 2.1 eV is HSE06's by our DFT code.", "Where Sc has a partly filled d or f shell, its levels are less sure, since its structures and spins come from semilocal functionals, and a hybrid too can misplace such a shell.", "An electron that might trap itself beside it wasn't sought. Only the nearest neighbours are listed, so longer bonds may be left out.", "The remaining notes are on the crystal's structure and ground state.", "r²SCAN binds monovalent Cu in oxides too weakly against divalent Cu and the metal, by about 0.1 eV for each Cu atom in our test against measurement. So it makes Cu₂O unstable against CuO and Cu, though the real one is stable.", "r²SCAN puts Cu's and Ag's filled d levels too high, so such a compound's gap is typically 0.8 to 1.5 eV too narrow, and can close."], "structure": {"cell": {"a": 3.26, "c": 11.46}, "sites": [["Cu", "2d", "1/3", "2/3", 0.2455], ["Sc", "1a", 0, 0, 0], ["In", "1b", 0, 0, 0.5], ["O", "2d", "1/3", "2/3", 0.0871], ["O", "2d", "1/3", "2/3", 0.4056]], "relaxed_in": "r²SCAN", "starting_structure": "a calculated one from the Open Quantum Materials Database"}, "values": {"host_band_gap_eV": 2.11, "stable_charges": [0], "transition_levels": []}, "ground_state": {"method": "r²SCAN", "program": "our DFT code", "energy_above_hull_meV_per_atom": 19, "magnetic_order": "none"}, "notes_on_the_results": {"notes": ["The defect is neutral at every Fermi level, with no level found in the gap. No positive state was found to be stable in the gap. No negative state was found to be stable in the gap.", "Counting from the valence-band top, the study from r²SCAN's energies, in the same gap, has no level in the gap.", "At a charge of 0, it has 6 O at 2.13 Å, where In had 6 O at 2.17 Å."], "on_the_method": {"known_error": "This sort of defect wasn't checked systematically, but donors' levels deeper than 0.1 eV were 0.3 eV from measured ones on average, and anion vacancies' 0.5 eV."}}, "run_times": {"this_property": ["Our DFT code, r²SCAN single point (8 atoms, 98 k-points): 5 s on 4 vCPUs (Intel Xeon).", "Our DFT code, HSE06 single point with band energies (8 atoms, 192 k-points, bands at 4 k-points): 53 s on 16 vCPUs (Intel Xeon).", "Our DFT code, r²SCAN single point with band energies (8 atoms, 225 k-points, bands at 4 k-points): 4 s on 4 vCPUs (Intel Xeon).", "Our DFT code, r²SCAN DFPT Γ-point phonons, permittivity and Born charges with their ground state (8 atoms, 192 k-points, further k-points of its own for the field's response): 23 s on 16 vCPUs (AMD EPYC).", "pydefect, finite-size charge corrections, 13 runs: 2 to 4 s each on 4 vCPUs (Intel Xeon), summing to 28 s.", "Its runs, timed or not, include those on the perfect crystal, and the semilocal search for the defect's structures."]}}